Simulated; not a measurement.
{"formula": "CaSnO3", "space_group": "R-3c", "property": "large polarons", "method": {"name": "r²SCAN, by Fröhlich's model and Feynman's solution of it, from the band masses, the Born charges and the vibrations at Γ", "program": "dft", "known_error": "In our tests on six simple semiconductors and halides, the electrons' coupling lay within 20% of the value that follows from measurements in five (listed by Devreese, arXiv:cond-mat/0004497) and was half of it in CuCl (whose measured phonon we took from memory), and holes, edges of d or f bands and compounds of Pb, Bi or Po weren't tested."}, "notes": ["Spin–orbit coupling is left out. Where an edge is made of the levels of Sn, other than s levels, it can change that carrier's mass severalfold, and the other values change with the mass.", "Masses are in electron masses, at the polar phonons' energy from each band edge, and α is the Fröhlich coupling. The model leaves out short-range forces, which can trap a carrier whatever its α.", "Here k is in the reciprocal vectors of the cell that is given.", "The remaining notes are on the crystal's structure and ground state.", "The gap in r²SCAN is typically 20 to 30% too narrow, by our tests."], "caution": "Some of these results are doubtful; see the notes after them.", "values": {"electron_frohlich_coupling": null, "electron_polaron_binding_meV": null, "electron_polaron_mass_m_e": null, "hole_frohlich_coupling": null, "hole_polaron_binding_meV": null, "hole_polaron_mass_m_e": null, "mean_longitudinal_polar_phonon_meV": null}, "structure": {"cell": {"a": 5.639, "c": 13.65}, "sites": [["Ca", "6a", 0, 0, 0.25], ["Sn", "6b", 0, 0, 0], ["O", "18e", 0.4081, 0, 0.25]], "relaxed_in": "r²SCAN", "starting_structure": "a calculated one from the Open Quantum Materials Database"}, "ground_state": {"method": "r²SCAN", "program": "dft", "energy_above_hull_meV_per_atom": 35, "magnetic_order": "none"}, "notes_on_the_results": {"notes": ["A vibration at Γ is imaginary, at 108i cm⁻¹, so the crystal would distort. That vibration's kinetic energy is 60% Ca and 39% O.", "ε∞ is 3.89. What follows is for the undistorted crystal, and leaves out any vibration that stays imaginary with the long wave's own field. By the others, 1/ε∞ − 1/ε₀, as a mean over directions, is 0.316, which is over 1/ε∞, as it can be only in an unstable crystal. The longitudinal polar modes that screen most lie between 2 and 93 meV. One mean stands for them only roughly. Of all this, only ε∞ counts as a value.", "Electrons, at Γ: the conductivity mass is 0.40, and α uses ⟨√m⟩² = 0.40. Summed over the polar modes, α is 6.13, and with a mean phonon of 23 meV the length √(ħ/2mω) is 20.6 Å. The polaron is bound by 155 meV, and its mass is 3.5. The polaron's binding and mass are unsure, since so strongly coupled a carrier may well trap itself and hop, which a large polaron's model doesn't describe. None of these numbers for the electrons counts as a value, since the crystal would distort.", "Holes, at the zone-boundary point k = (0, 0.5, 1): the conductivity mass is 1.9, and α uses ⟨√m⟩² = 2.2. Summed over the polar modes, α is 15.51, and with a mean phonon of 21 meV the length √(ħ/2mω) is 9.1 Å. The polaron is bound by 599 meV, and its mass is 1700. By direction and band, the masses run from about 1.1 to 4.8 or more, so one mass stands for them only roughly. The polaron's binding and mass are unsure, since so strongly coupled a carrier may well trap itself and hop, which a large polaron's model doesn't describe. None of these numbers for the holes counts as a value, since the crystal would distort.", "The remaining notes are on the crystal's structure and ground state.", "The crystal lies 35 meV per atom above another structure of this formula, a measured one (COD 9015404) in space group Pnma."]}, "run_times": {"this_property": ["r²SCAN DFPT Γ-point phonons, permittivity and Born charges with their ground state (10 atoms, 4×4×4 k-mesh, further k-points of its own for the field's response): 24 s on 16 vCPUs (Intel Xeon).", "r²SCAN single point with band energies, 2 runs (10 atoms, 4×4×4 k-mesh): 13 s (bands at 56 k-points) and 14 s (bands at 105 k-points) on 4 vCPUs (Intel Xeon).", "Together these used 8.2 vCPU-minutes."]}}